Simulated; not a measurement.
{"formula": "NaNpCl5", "space_group": "C2/c", "property": "magnetic ground state among collinear orders", "method": {"name": "r²SCAN+rVV10", "program": "dft", "known_error": "On compounds of Ce, Yb and the actinides in our tests, it told rightly whether a magnet has a net moment or is an antiferromagnet in 29 of 41, and gave moments to 30 of 43 that have no magnetic order."}, "notes": ["The moments are spins alone, and a site's is that within a sphere whose radius is about 0.4 of its atom's shortest bond.", "The values with spin–orbit coupling rest on a further run, with no atom moved and the spins started along c. All the others leave it out. A small change in an actinide's spin doesn't show that the coupling matters little.", "A partly filled 5f shell has several states in r²SCAN, and a calculation can end in one that is up to 0.1 eV per atom above the lowest, with another gap and another ranking of the magnetic orders.", "The moments on neptunium are the spins alone, without the orbital moment, which opposes the spin and is usually as large or larger. The real moments on neptunium, and their order, may be quite different, or they may vanish.", "r²SCAN puts the filled 5f levels of neptunium too high and the empty ones too low, so the real gap may be much wider than r²SCAN's, as it was by 1.5 to 2 eV in our tests of three dioxides."], "caution": "Some of these results are doubtful; see the notes after them.", "values": {"magnetic_order": "ferromagnetic", "kind_of_order_is_decided_in_this_method": false, "net_moment_μB_per_formula_unit": 3.0, "magnetisation_T": 0.17, "site_moments_μB": {"Np": 2.84}, "with_spin_orbit": {"sizes_of_spin_moments_μB": {"Np": 2.69}, "net_spin_moment_μB_per_formula_unit": 2.87}, "without_it_on_the_same_k_points": {"sizes_of_spin_moments_μB": {"Np": 2.84}, "net_spin_moment_μB_per_formula_unit": 3.0}, "list_of_orders": [{"order": "parallel spins", "energy_meV_per_magnetic_atom": 0}, {"order": "spins opposed in none of the Np–Np pairs at 5.12 Å and all at 6.93 Å", "energy_meV_per_magnetic_atom": 0.1}, {"order": "spins opposed in none of the Np–Np pairs at 5.12 Å and half at 6.93 Å", "energy_meV_per_magnetic_atom": 0.1}, {"order": "spins opposed in half of the Np–Np pairs at 5.12 Å and none at 6.93 Å", "energy_meV_per_magnetic_atom": 0.7}, {"order": "spins opposed in all of the Np–Np pairs at 5.12 Å and none at 6.93 Å", "energy_meV_per_magnetic_atom": 1.4}]}, "structure": {"cell": {"a": 11.351, "b": 7.957, "c": 10.246, "beta": 115.62}, "sites": [["Na", "4e", 0, 0.4782, 0.25], ["Np", "4a", 0, 0, 0], ["Cl", "4e", 0, 0.1117, 0.25], ["Cl", "8f", 0.0751, 0.2986, 0.9756], ["Cl", "8f", 0.236, 0.0965, 0.6417]], "relaxed_in": "r²SCAN+rVV10", "starting_structure": "a calculated one from the Alexandria database"}, "ground_state": {"method": "r²SCAN+rVV10", "program": "dft", "energy_above_hull_meV_per_atom": 53}, "notes_on_the_results": {"notes": ["By their coarse meshes of k-points, the list's energies can be several meV off.", "The magnetic order is undecided, since the lowest states are too close to rank with confidence. One of them has opposed spins and no net moment, and the values are for another. The pairs that Cl bridges at over 140° are Np–Cl–Np at 5.12 Å (142°).", "This is the lowest state found from nine collinear starts. The list's distances and energies, per Np, are from rougher runs with fewer k-points, on the structure relaxed from parallel spins. With the full k-points, and relaxed only where that promised a gain, the best other state lies 0.1 meV per Np higher. The gap depends on the order: in r²SCAN+rVV10 and on the same k-points, another state, with opposed spins and no net moment, has a gap that is 0.06 eV wider. In the rougher runs, an opposed order at +1.4 meV per Np has a gap in r²SCAN+rVV10 that is 0.17 eV wider than parallel spins'. The list leaves out further states, from +0.8 up."]}}